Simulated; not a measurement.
{"formula": "YCoB", "space_group": "P4/nmm", "property": "Bader charges", "method": {"name": "r²SCAN+rVV10, with Bader's analysis of the density", "program": "our DFT code", "known_error": "In our tests on over 100 crystals, our DFT code's and VASP's mean charges of an element differed by 0.01 e in the median, and by about 0.3 e at most, in perchlorates, where our DFT code's match a calculation with all the electrons."}, "notes": ["A Bader charge is not an oxidation state: in a salt it's usually smaller, and in an alloy it also counts how the atoms share the space.", "Our own script averages the atoms' charges, and gives any maximum of the density on a bond between two like atoms of a non-metal or metalloid to those atoms.", "Electrons between the atoms, as in an electride, count as an atom's unless the density has a maximum there."], "structure": {"origin_choice": 2, "cell": {"a": 3.514, "c": 7.585}, "sites": [["Y", "2c", 0.25, 0.25, 0.2992], ["Co", "2a", 0.75, 0.25, 0], ["B", "2c", 0.25, 0.25, 0.8752]], "relaxed_in": "r²SCAN+rVV10", "starting_structure": "a calculated one from the Alexandria database"}, "values": {"mean_charges_e": {"Y": 1.25, "Co": -0.26, "B": -0.99}, "mean_basin_volumes_Å3": {"Y": 21.5, "Co": 11.1, "B": 14.2}}, "ground_state": {"method": "r²SCAN+rVV10", "program": "our DFT code", "energy_above_hull_meV_per_atom": 0, "magnetic_order": "none"}, "run_times": {"this_property": ["Our DFT code, r²SCAN+rVV10 single point with Bader charges (6 atoms, 968 k-points): 23 s on 4 vCPUs (AMD EPYC)."]}}